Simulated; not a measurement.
{"formula": "Ca3SiO5", "space_group": "Cm", "property": "Bader charges", "method": {"name": "r²SCAN, with Bader's analysis of the density", "program": "our DFT code", "known_error": "In our tests on over 100 crystals, our DFT code's and VASP's mean charges of an element differed by 0.01 e in the median, and by about 0.3 e at most, in perchlorates, where our DFT code's match a calculation with all the electrons."}, "notes": ["Sites are numbered by element in the order of the structure's list, and are given only where an element's atoms differ by 0.05 e or more.", "A Bader charge is not an oxidation state: in a salt it's usually smaller, and in an alloy it also counts how the atoms share the space.", "Our own script averages the atoms' charges, and gives any maximum of the density on a bond between two like atoms of a non-metal or metalloid to those atoms.", "The remaining notes are on the crystal's structure and ground state.", "The gap in r²SCAN is typically 20 to 30% too narrow, by our tests."], "structure": {"cell": {"a": 12.198, "b": 7.082, "c": 9.198, "beta": 116.02}, "sites": [["Ca", "2a", 0, 0, 0], ["Ca", "2a", 0.146, 0, 0.614], ["Ca", "2a", 0.4157, 0, 0.352], ["Ca", "4b", 0.1794, 0.2476, 0.3079], ["Ca", "4b", 0.2067, 0.2384, 0.9472], ["Ca", "4b", 0.4219, 0.261, 0.6595], ["Si", "2a", 0.4699, 0, -0.0006], ["Si", "2a", 0.6903, 0, 0.6613], ["Si", "2a", 0.8934, 0, 0.2941], ["O", "2a", 0.0223, 0, 0.2754], ["O", "2a", 0.0526, 0, 0.7849], ["O", "2a", 0.2143, 0, 0.1543], ["O", "2a", 0.2956, 0, 0.5224], ["O", "2a", 0.3206, 0, 0.9004], ["O", "2a", 0.5227, 0, 0.1982], ["O", "2a", 0.7483, 0, 0.5312], ["O", "2a", 0.7667, 0, 0.1289], ["O", "2a", 0.7996, 0, 0.8441], ["O", "4b", 0.0202, 0.3113, 0.9476], ["O", "4b", 0.1077, 0.3141, 0.6426], ["O", "4b", 0.3893, 0.3111, 0.3924]], "relaxed_in": "r²SCAN", "starting_structure": "a calculated one from the Alexandria database"}, "values": {"mean_charges_e": {"Ca": 1.59, "Si": 3.3, "O": -1.61}, "charges_of_unlike_sites_e": {"O1": -1.65, "O2": -1.48, "O3": -1.51, "O4": -1.53, "O5": -1.64, "O6": -1.64, "O7": -1.65, "O8": -1.64, "O9": -1.64, "O10": -1.63, "O11": -1.64, "O12": -1.62}, "mean_basin_volumes_Å3": {"Ca": 12.1, "Si": 2.8, "O": 16.0}}, "ground_state": {"method": "r²SCAN", "program": "our DFT code", "energy_above_hull_meV_per_atom": 56, "magnetic_order": "none"}, "notes_on_the_results": {"notes": ["The remaining notes are on the crystal's structure and ground state.", "Another structure of this formula, one from the Materials Project in space group P-1, lies 40 meV per atom below the crystal."]}, "run_times": {"this_property": ["Our DFT code, r²SCAN single point with Bader charges (27 atoms, 108 k-points): 22 s on 16 vCPUs (AMD EPYC)."]}}